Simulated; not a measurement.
{"property": "capture of carriers at a defect's level", "host": "germanium", "formula": "Ge", "space_group": "Fd-3m", "defect": "an interstitial Zn", "symbol": "Zn_i", "level": "(+2/+1)", "series": ["Capture at the levels of Zn_i in germanium", "Capture at the (+2/+1) level of Zn_i in germanium, alone and with a neighbouring defect", "Capture at the (+2/+1) level of interstitials in germanium", "Capture at the (+2/+1) level of interstitial Zn, in several hosts"], "method": "Every value is calculated by DFT, and not measured, in our plane-wave PAW DFT code. Each is under its method's name: the screened hybrid HSE06; DD-r²SCAN, which is r²SCAN with a share of 1/ε∞ = 0.065 of unscreened exact exchange; the middle-range hybrid HISS; or plain r²SCAN, whose gap is too narrow. The cell has 216 sites, on the measured lattice (at 298 K, doi:10.1107/S0021889875010965), with a shifted 2×2×2 k-mesh and smooth cutoffs centred on 360 eV (HSE06 and HISS) and 390 eV (DD-r²SCAN and r²SCAN). The defect's runs and the band edges take large frozen cores for Ge. Each charge's start came from a search of many sites, shapes and spins in r²SCAN and HSE06. HSE06 relaxed those starts. To find two states that a downhill path joins, one charge's structure is then given the other charge and relaxed. Each method relaxed both states at those spins, and followed each along the line through the minima, with closed shells kept unpolarised. Lower electronic states were searched for at both minima's structures, and not at the other points. The points take a looser SCF tolerance than the default, which moved a test's energy by under 0.2 meV. Where the carrier leaves its orbital on the defect, the difference of the two curves is extended as a straight line. Levels have Kumagai and Oba's correction (Phys. Rev. B 89, 195205), and count from that method's own band edges. Cross-sections follow Alkauskas, Yan and Van de Walle (Phys. Rev. B 90, 075202), on each method's anharmonic curves. All take HSE06's electron–phonon coupling with the bands within 26 meV of the edge, uncorrected for the cell's charge, and a point charge's Sommerfeld factor at HSE06's harmonic mean mass. That analysis is by our own code. There is no spin–orbit coupling, dispersion term, vibrational entropy or narrowing of the gap by vibrations.", "lab_check": {"result": "This kind missed most of the marks that were set before it was compared with measurements. Only its levels passed. The figures are HSE06's, mostly for Si, Ge and GaN, and no gate oxide or silicon nitride was checked.", "levels": "Passed in HSE06 and DD-r²SCAN, and missed in the other two. 55 of 57 were found, and missed by 0.13 eV on average (10% of the gap), and by up to 0.67. DD-r²SCAN's missed by 0.13, HISS's by 0.18 and r²SCAN's by 0.28. Differences within a host missed by 0.14 eV, which is 90% of their mean size, though those over 0.2 eV had the right sign in 93% of pairs. The only three in oxides (Ga₂O₃ and ZnO) were all about 0.4 eV too shallow (34 to 71% of their depth). HSE06's gaps of GaN and AlN are 8% too narrow, and the other hybrids' 5 to 16% too wide. Oxides' gaps may be further off.", "relaxation_energies": "Missed. 20 were too large by 0.17 eV on average (53% of the measured mean), as an offset and not a factor, and the other hybrids' were larger still. In GaN about 0.07 eV of that comes from how the measured ones are defined. Changes within a host were good to 28%, and those over 0.1 eV had the right sign in 96% of pairs. Ten phonon energies were 37% too low, largely as they leave out the ions beyond the cell.", "light": "Missed. All 16 energies were too low, by 0.45 eV on average (17%; DD-r²SCAN's missed by 12% and HISS's by 11%) and by up to 1.3 in ZnO, though changes over 0.2 eV within a host all had the right sign. Ten widths in GaN were within 11% on average, but their order was unreliable.", "cross_sections": "Missed badly. 30 of 44 got a value. The 16 that release under three times their relaxation energy were off by a median factor of 10, and by up to 10⁵. The other 14 were off by a median factor of about 6,000, and by up to 10¹⁰ or more, nearly all too low, as were all 7 at attractive centres.", "barriers": "Missed. The cross-sections' own had a value for only 11, which missed by 0.02 eV on average, or as much as their size. Of the 16 classical barriers on the curves, 8 were under 0.1 eV, and the rest were 0.12 to 2.3 eV. So a high barrier or a small cross-section here doesn't show that the real capture is slow."}, "known_error": "A random sample, of 69 levels of 25 defects, was repeated in HSE06 in a cell about twice as large, at one k-point. In gaps over 2 eV the levels moved by 0.3% of the gap on average, the relaxation energies by 1.5% of their mean and the barriers by 5% of theirs. In narrower gaps those were 1.3%, 7% and 27%, the last mostly in a few cases. Cross-sections typically moved under twofold, but at worst by over 10⁵ (in Ge). By the later, fuller set of those repeats, about one in nine distances between the minima, and one in seven Huang–Rhys factors, moved by 10% or more. Searching 26 crossings in all coordinates changed their barriers by about 20% of their mean, and lowered 5 by over 0.1 eV. In a small cell, VASP's HSE06 repeated 172 sums of the two relaxation energies to 0.3% of their mean in the wider gaps, and to 0.5% in the narrower. In one more it ended in another electronic state, and was 55% higher. A barrier that rests on an extended curve is rough. Searching 47 defects again, with three times the random moves, found a state that was over 0.1 eV lower at 5 of their 154 stable charges (3%), all in oxides.", "definitions": "Q is the mass-weighted distance along the straight line from the higher charge's minimum (x = 0) to the lower's (x = 1). A charge's relaxation energy is its energy at the other's structure above its own minimum. Its phonon energy is from the cell's curvature along Q about that minimum, and its Huang–Rhys factor counts the phonons in its relaxation. A barrier on the curves is the least classical energy at which the two states meet, with the carrier at its band's edge. Tunnelling or a crossing off the line can make a real activation energy far lower, and a repulsive centre's field adds to it. Marcus's is (released − λ)²/4λ, for the mean relaxation energy λ, where the two are within twofold. A capture is inverted if it releases more than the final charge's relaxation energy. Light's energies are vertical ones, between the level and that band's edge. They're given where they lie in the gap and both charges keep the carrier on the defect, and don't show that it glows. A width is at half height, for a Gaussian. It takes one vibration along the line for all those in the cell, and so is narrower than they would give wherever soft and stiff ones both take part. A cross-section is for direct capture by many phonons alone, into one final structure, and is the coefficient over √(3kT/m), with the density-of-states mass. It leaves out capture through excited or hydrogen-like states, other vibrations, Auger capture and light, so a real one can be far larger. The carrier is taken to be in its band, though many oxides trap holes by themselves. A host's atom between the sites, with an empty site beside it, has sometimes just swung aside by about 1 Å, with its bonds whole. A small v is a vacancy.", "notes_with_values_in_HSE06_unless_they_name_another_method": ["Some of these results are doubtful; see the notes after them."], "band_gap_eV": {"HSE06": 0.79, "DD-r²SCAN": 0.7, "HISS": 1.06, "r²SCAN": 0.45}, "level_above_valence_band_eV": {"HSE06": 0.08, "DD-r²SCAN": 0.01, "HISS": 0.24, "r²SCAN": -0.14}, "distance_between_the_minima_u½Å": {"HSE06": 0.56, "DD-r²SCAN": 0.55, "HISS": 0.53, "r²SCAN": 0.54}, "longest_move_of_an_atom_Å": {"HSE06": 0.01, "DD-r²SCAN": 0.01, "HISS": 0.01, "r²SCAN": 0.01}, "states": [{"charge": 2, "net_spin_μB": 0, "structure_in_HSE06": "One Zn lies between the sites, with 10 Ge at 2.56 to 2.88 Å.", "relaxation_energy_eV": {"HSE06": 0.01, "DD-r²SCAN": 0.01, "HISS": 0.01, "r²SCAN": 0.01}, "phonon_energy_meV": {"HSE06": 19, "DD-r²SCAN": 19, "HISS": 20, "r²SCAN": 19}, "Huang_Rhys_factor": {"HSE06": 0.72, "DD-r²SCAN": 0.69, "HISS": 0.67, "r²SCAN": 0.67}}, {"charge": 1, "net_spin_μB": 1, "structure_in_HSE06": "One Zn lies between the sites, with 10 Ge at 2.57 to 2.87 Å.", "relaxation_energy_eV": {"HSE06": 0.01, "DD-r²SCAN": 0.01, "HISS": 0.01, "r²SCAN": 0.01}, "phonon_energy_meV": {"HSE06": 19, "DD-r²SCAN": 19, "HISS": 20, "r²SCAN": 19}, "Huang_Rhys_factor": {"HSE06": 0.71, "DD-r²SCAN": 0.68, "HISS": 0.66, "r²SCAN": 0.66}}], "electron_capture": {"reaction": "Zn_i(+2) + e⁻ → Zn_i(+1)", "centre": "attractive", "energy_released_eV": {"HSE06": 0.71, "DD-r²SCAN": 0.7, "HISS": 0.82, "r²SCAN": 0.58}, "barrier_rests_on_an_extended_curve_in": "r²SCAN", "barrier_on_the_curves_eV": {"HSE06": "over 2.5", "DD-r²SCAN": "over 2.5", "HISS": "over 2.5", "r²SCAN": "over 2.5"}, "Marcus's_barrier_eV": {"HSE06": "over 2.5", "DD-r²SCAN": "over 2.5", "HISS": "over 2.5", "r²SCAN": "over 2.5"}, "emitted_light_eV": {"HSE06": 0.69, "DD-r²SCAN": 0.69, "HISS": 0.8}, "its_width_at_0_K_eV": {"HSE06": 0.04, "DD-r²SCAN": 0.04, "HISS": 0.04}, "absorbed_light_that_frees_the_carrier_eV": {"HSE06": 0.72, "HISS": 0.83}, "doubts_on_the_cross_section": "In HSE06 the capture releases over three times its relaxation energy, where one vibration gives far too little, and other routes usually take over. An attractive centre often captures much faster through its hydrogen-like states.", "direct_multiphonon_cross_section_at_300_K_cm²": {"HSE06": "under 1e-24", "DD-r²SCAN": "under 1e-24", "HISS": "under 1e-24", "r²SCAN": "under 1e-24"}, "in_HSE06": {"coupling_eV_per_u½Å": 0.005, "coupling_taken_at": "Zn_i(+1)", "Sommerfeld_factor_at_300_K": 7.4}}, "hole_capture": {"reaction": "Zn_i(+1) + h⁺ → Zn_i(+2)", "centre": "repulsive", "energy_released_eV": {"HSE06": 0.08, "DD-r²SCAN": 0.01, "HISS": 0.24, "r²SCAN": -0.14}, "barrier_on_the_curves_eV": {"HSE06": 0.08, "DD-r²SCAN": 0.0, "HISS": 0.81, "r²SCAN": 0.51}, "Marcus's_barrier_eV": {"HSE06": 0.09, "DD-r²SCAN": 0.0, "HISS": 0.99, "r²SCAN": 0.45}, "emitted_light_eV": {"HSE06": 0.07, "HISS": 0.23}, "its_width_at_0_K_eV": {"HSE06": 0.04, "HISS": 0.04}, "absorbed_light_that_frees_the_carrier_eV": {"HSE06": 0.1, "HISS": 0.26}, "doubts_on_the_cross_section": "In HSE06 the capture releases over three times its relaxation energy, where one vibration gives far too little, and other routes usually take over. The coupling along the line is very weak, as it is where symmetry forbids it, so other vibrations, or a band just past the edge, may carry the capture.", "direct_multiphonon_cross_section_at_300_K_cm²": {"HSE06": 1e-20, "DD-r²SCAN": 7.6e-21, "HISS": "under 1e-24", "r²SCAN": "under 1e-24"}, "in_HSE06": {"coupling_eV_per_u½Å": 0.0001, "coupling_taken_at": "Zn_i(+2)", "Sommerfeld_factor_at_300_K": 0.24, "coefficient_at_300_K_cm³_per_s": 1.9e-13, "cross_section_cm²": {"150 K": 3.5e-21, "450 K": 1.7e-20}, "its_activation_energy_near_300_K_eV": 0.04}}, "agreement_between_methods": {"the_level_lies": {"in the gap's lower half": "HSE06, DD-r²SCAN and HISS", "outside the gap": "r²SCAN"}, "the_lower_barrier_on_the_curves_is": {"the hole's": "HSE06, DD-r²SCAN, HISS and r²SCAN"}, "the_electron's_capture_is": {"inverted": "HSE06, DD-r²SCAN, HISS and r²SCAN"}, "the_hole's_capture_is": {"inverted": "HSE06 and HISS", "not inverted": "DD-r²SCAN and r²SCAN"}, "range_of_λ_among_the_hybrids_as_percent_of_its_mean": 3}, "atoms_in_HSE06": {"orbital_that_takes_the_carrier": "By Löwdin's projections at x = 0.5 and one k-point, which can make like atoms differ, it has 26% on Zn1 (mostly s), 6% on Ge14 (mostly p), 6% on Ge15 (mostly p), 6% on Ge16 (mostly p) and 5% on Ge17 (mostly p), and 13% on the half of the atoms that is furthest from the defect.", "bonds_and_near_distances_that_change_most_Å_from_+2_to_+1": ["Ge7–Zn1 2.879 → 2.870", "Ge5–Zn1 2.879 → 2.870", "Ge9–Zn1 2.879 → 2.870", "Ge8–Zn1 2.879 → 2.871", "Ge6–Zn1 2.879 → 2.871", "Ge10–Zn1 2.879 → 2.871"], "columns": "atom | place at x = 0, in Å from the defect's middle | move to x = 1, in Å | moments at x = 0 and 1, in μB", "nearest_atoms": ["Zn1 | 0.00 0.00 0.00 | 0.00 0.00 0.00 | 0.00 0.20", "Ge1 | -1.48 1.48 1.48 | 0.00 0.00 0.00 | 0.00 0.03", "Ge2 | -1.48 -1.48 -1.48 | 0.00 0.00 0.00 | 0.00 0.03", "Ge3 | 1.48 1.48 -1.48 | 0.00 0.00 0.00 | 0.00 0.03", "Ge4 | 1.48 -1.48 1.48 | 0.00 0.00 0.00 | 0.00 0.03", "Ge5 | 2.88 0.00 0.00 | -0.01 0.00 0.00 | 0.00 0.01", "Ge6 | -2.88 0.00 0.00 | 0.01 0.00 0.00 | 0.00 0.01", "Ge7 | 0.00 -2.88 0.00 | 0.00 0.01 0.00 | 0.00 0.01", "Ge8 | 0.00 0.00 -2.88 | 0.00 0.00 0.01 | 0.00 0.01", "Ge9 | 0.00 0.00 2.88 | 0.00 0.00 -0.01 | 0.00 0.01", "Ge10 | 0.00 2.88 0.00 | 0.00 -0.01 0.00 | 0.00 0.01", "Ge11 | -2.84 -2.84 2.84 | 0.01 0.01 -0.01 | 0.00 0.00", "Ge12 | 2.84 2.84 2.84 | -0.01 -0.01 -0.01 | 0.00 0.00", "Ge13 | 2.84 -2.84 -2.84 | -0.01 0.01 0.01 | 0.00 0.00", "Ge14 | -2.90 2.90 2.90 | 0.00 0.00 0.00 | 0.00 0.05", "Ge15 | -2.90 -2.90 -2.90 | 0.00 0.00 0.00 | 0.00 0.05", "Ge16 | 2.90 2.90 -2.90 | 0.00 0.00 0.00 | 0.00 0.05", "Ge17 | 2.90 -2.90 2.90 | 0.00 0.00 0.00 | 0.00 0.05"]}, "curves_in_HSE06": {"columns": "x | Q in u½Å | the cell's energy in eV above its own minimum, of Zn_i(+2) | of Zn_i(+1). Brackets mark a point that the curve leaves out, as one charge's electrons are changing their state there or before it, and a dash one that wasn't obtained.", "points": ["-13.76 | -7.74 | 2.598 | 2.904", "-10.08 | -5.67 | 1.399 | 1.643", "-6.59 | -3.71 | 0.599 | 0.773", "-3.18 | -1.79 | 0.139 | 0.235", "0.00 | 0.00 | 0.000 | 0.013", "0.50 | 0.28 | 0.003 | 0.003", "1.00 | 0.56 | 0.014 | 0.000", "4.22 | 2.37 | 0.247 | 0.140", "7.67 | 4.32 | 0.815 | 0.600", "11.19 | 6.30 | 1.733 | 1.400", "14.89 | 8.37 | 3.065 | 2.600"]}, "host_crystal": {"primitive_cell_Å": ["0.0000 2.8289 -2.8289", "-2.8285 -2.8288 0.0000", "0.0000 2.8289 2.8289"], "supercell_matrix": [[3, 6, 3], [3, 0, 3], [3, 0, -3]], "nearest_image_Å": 17, "means_over_directions_in_HSE06": {"optical_permittivity": 15.36, "static_permittivity": 15.4}, "masses_of_one_band_and_valley_in_HSE06": {"electron": {"density_of_states": 0.21, "harmonic_mean": 0.12}, "hole": {"density_of_states": 0.39, "harmonic_mean": 0.077}}}, "notes_on_the_results": {"notes_with_values_in_HSE06_unless_they_name_another_method": ["In r²SCAN the level lies outside the gap, so one of the two charges would give up its carrier to a band."]}, "run_times": ["HSE06 relaxation and search for lower electronic states in our DFT code, 2 runs (217 atoms): 32 to 37 s each on one H200.", "HSE06 relaxation and search for lower electronic states in our DFT code (217 atoms): 38 s on one H100.", "HSE06 in our DFT code: both charges' relaxations, the points of both curves, and the searches for lower electronic states (217 atoms): 294 s on one H200.", "HSE06 relaxation of the perfect supercell, and band edges in the primitive cell, in our DFT code (216 atoms): 15 s on one H100.", "HSE06 electron–phonon couplings with the band edges in our DFT code (217 atoms): 228 s on one H200.", "DD-r²SCAN in our DFT code: both charges' relaxations, the points of both curves, and the searches for lower electronic states (217 atoms): 535 s on one H100.", "DD-r²SCAN relaxation of the perfect supercell, and band edges in the primitive cell, in our DFT code (216 atoms): 21 s on one H200.", "HISS in our DFT code: both charges' relaxations, the points of both curves, and the searches for lower electronic states (217 atoms): 305 s on one H200.", "HISS relaxation of the perfect supercell, and band edges in the primitive cell, in our DFT code (216 atoms): 36 s on one H200.", "r²SCAN in our DFT code: both charges' relaxations, the points of both curves, and the searches for lower electronic states (217 atoms): 2,855 s on 32 vCPUs (AMD EPYC).", "r²SCAN relaxation of the perfect supercell, and band edges in the primitive cell, in our DFT code (216 atoms): 46 s on 32 vCPUs (AMD EPYC)."]}